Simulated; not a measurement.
{"material": "amorphous SiO₂/largely crystalline HfO₂ with an oxide layer of 50% In and 50% Zr", "family": "dipole layers between amorphous silica and largely crystalline hafnia", "design": {"dopant": "Zr", "codopant": "In", "share": 50}, "added_cations_1e14_per_cm2": {"In": 3.63, "Zr": 3.63}, "method": "Learned potentials made this structure. NEP89 quenched the two films, and PET-MAD relaxed them, and then, with every mass set to 25 u, melted the middle of the stack at 5000 K, held it at 3200 K for 4.5 ps, cooled it to 1400 K in 9 ps and then to 100 K, and relaxed it. r²SCAN at 500 eV (PAW, Γ point, dipole correction) then relaxed it for up to 12 steps, towards 0.12 eV/Å. Atoms tagged 0 stayed where the potentials put them, and those tagged 2 moved as one body. The undoped stacks' and crystalline oxides' values were calculated beforehand in the DFT code, with the same PAW files. A threshold shift is the vacuum step of a blank, which is the same stack with a layer of HfO₂, less this stack's.", "check_against_measurements": "This method missed its check: for six elements, differences between mean shifts were 0.32 V off, where 0.25 was allowed and predicting no change gives 0.44. That supports a large change's direction, and not its size. The other quantities are unchecked. No measured shift was compared for In. No measured shift was compared for Zr.", "limits": "There is no silicon channel, gate metal or fixed charge, and the layer was put at the interface by hand. The potentials have no explicit long-range electrostatics. PET-MAD's energies favour large dipoles more than r²SCAN's do, so it probably exaggerates differences between layers. The slab's free faces can set its gap. The melt's height is fixed by an assumed volume for each oxide, which the added thickness mostly repeats.", "note": "This is one small glass. Its step scatters from glass to glass by 0.6 to 1.2 V, depending on the layer, so only the mean of many is a prediction. A state's shares are as the DFT code divides it among the atoms, and another division would give other shares.", "zero_of_the_shifts": "The blank only adds HfO₂ to HfO₂, which should shift nothing, yet its vacuum step lies 0.26 ± 0.05 V from that of the stack with no layer, for an unknown cause. So the zero of these shifts is unsure by about that much, and those from the blank were mostly more negative than the measured ones. This layer's mean shift is negative from the blank and positive from the stack with no layer, so the calculation doesn't show which way it moves a threshold.", "threshold_shift_of_all_cells_V": {"mean": -0.121, "standard_error": 0.066, "cells": 128, "mean_from_the_stack_with_no_layer": 0.144}, "r2SCAN": {"vacuum_step_hafnia_less_silica_eV": -1.569, "slab_gap_eV": 3.694, "highest_filled_state_shares": {"O": 0.95, "Si": 0.0, "Hf": 0.02, "In": 0.01, "Zr": 0.02}, "lowest_empty_state_shares": {"O": 0.56, "Si": 0.02, "Hf": 0.07, "In": 0.33, "Zr": 0.02}, "threshold_shift_V": 0.069, "largest_force_left_eV_per_angstrom": 0.197, "dopants": {"In": {"effective_coordination_number": 4.86, "oxygen_bond_angstrom": 2.124, "share_of_its_oxygens_on_Si": 0.17, "share_of_its_oxygens_on_Hf": 0.72}, "Zr": {"effective_coordination_number": 5.76, "oxygen_bond_angstrom": 2.116, "share_of_its_oxygens_on_Si": 0.27, "share_of_its_oxygens_on_Hf": 0.73}}, "Si_O_Si_bridges": 44, "oxygens_on_one_Si": 8, "O_O_bonds": 0}, "structure_from_the_learned_potentials": {"cell_angstrom": [10.5, 10.5, 29.0], "elements": "O Si O O O O Si O O O Si O O O Si O O Si O Si O Si O O O Si O Si Si O Si Si O O O O Si O O O O O Si O O O O O Si Si Si Si O O O O O O O O Si O O Si Si Si O O Si O Si O O Hf O Hf Hf Hf Hf O Hf O Hf Hf O O Hf O Hf O Hf O Hf O O Hf O O O Hf O Hf O O O O O O O O O O Hf O O O O O O O O O O O Hf Hf Hf O Hf O O Hf O O O O Hf O Hf O Hf O O O In O O O O O O Zr O O O O O O In In Zr In O Zr O Zr", "tags": "0101000010011010010001010111010000100011110111101101010110111110100100111122112212211212121122221111122122211221212221111222122111121211122221211111111111111111111111", "positions_angstrom": [[2.121, 7.28, 5.178], [6.237, 8.875, 9.872], [10.264, 1.556, 7.913], [1.516, 3.966, 14.276], [2.691, 8.242, 7.667], [8.355, 8.876, 6.732], [4.831, 10.38, 6.061], [0.05, 10.174, 5.952], [5.522, 1.063, 11.5], [6.27, 8.581, 8.3], [0.687, 0.964, 6.689], [4.883, 5.514, 11.337], [3.339, 0.909, 9.874], [10.127, 7.461, 5.549], [10.147, 8.114, 12.908], [0.096, 8.623, 7.964], [5.405, 4.219, 6.327], [5.142, 4.709, 9.962], [1.073, 3.748, 7.517], [0.381, 2.865, 8.672], [3.674, 9.359, 5.483], [1.585, 2.701, 13.2], [3.021, 3.514, 5.654], [7.517, 9.808, 10.212], [0.8, 4.905, 5.194], [4.196, 0.229, 11.08], [7.243, 5.148, 12.506], [6.35, 1.095, 12.899], [0.868, 6.426, 5.761], [6.324, 3.708, 10.439], [1.425, 3.586, 5.942], [3.498, 0.993, 8.284], [4.831, 1.484, 5.587], [4.603, 10.494, 7.654], [9.696, 3.317, 9.701], [6.742, 6.724, 6.57], [9.913, 8.779, 6.502], [4.023, 2.496, 7.886], [4.804, 9.467, 10.283], [1.892, 5.219, 11.183], [9.607, 0.873, 10.807], [8.315, 2.886, 11.799], [6.857, 8.356, 6.814], [3.746, 3.948, 9.814], [3.476, 7.491, 11.623], [1.533, 2.784, 9.821], [6.227, 7.546, 10.788], [1.055, 6.288, 7.38], [2.042, 6.848, 11.254], [6.96, 3.698, 11.96], [1.317, 7.613, 8.27], [8.572, 10.247, 11.352], [0.813, 2.128, 5.539], [1.037, 7.328, 12.461], [2.126, 0.716, 7.431], [0.823, 9.672, 16.59], [9.455, 8.937, 11.72], [6.137, 9.443, 5.818], [0.245, 2.75, 12.298], [1.47, 7.398, 9.847], [5.055, 7.04, 11.826], [2.784, 2.965, 12.13], [9.05, 4.585, 15.014], [5.452, 5.758, 6.941], [9.658, 2.466, 11.11], [3.242, 7.932, 6.149], [4.287, 6.706, 6.334], [5.603, 7.298, 13.314], [4.372, 2.923, 6.343], [5.309, 5.519, 8.547], [2.478, 3.743, 10.732], [7.777, 0.341, 12.648], [5.524, 4.206, 17.923], [2.39, 3.182, 16.148], [2.452, 3.387, 21.801], [4.203, 4.802, 22.287], [9.566, 3.45, 19.691], [2.359, 3.242, 19.652], [4.202, 10.049, 22.301], [5.957, 5.914, 22.007], [5.767, 3.272, 19.661], [9.451, 3.384, 21.805], [0.702, 4.799, 22.287], [2.634, 8.253, 19.676], [4.013, 2.065, 19.934], [2.452, 0.662, 22.005], [9.332, 8.241, 19.683], [4.201, 8.675, 23.772], [4.111, 0.55, 18.552], [7.699, 3.426, 23.76], [7.798, 0.355, 18.376], [8.965, 2.023, 18.398], [9.453, 2.133, 23.389], [2.452, 8.636, 21.817], [4.199, 3.43, 23.758], [0.704, 10.047, 22.301], [6.398, 5.222, 15.325], [7.651, 4.039, 20.135], [4.895, 7.191, 16.851], [4.065, 5.649, 17.88], [6.429, 9.219, 17.932], [7.704, 4.799, 22.291], [0.702, 6.234, 23.818], [8.699, 10.41, 16.653], [4.203, 0.99, 23.817], [5.95, 3.389, 21.803], [5.95, 8.637, 21.817], [0.715, 4.614, 20.195], [0.395, 2.336, 16.498], [0.703, 0.989, 23.819], [0.705, 3.428, 23.758], [7.661, 7.14, 19.86], [2.453, 7.38, 23.396], [3.673, 4.726, 16.093], [7.708, 6.233, 23.821], [9.452, 0.656, 22.01], [5.955, 0.662, 22.007], [7.323, 2.386, 16.231], [5.632, 0.31, 14.118], [3.653, 8.85, 14.902], [2.234, 10.013, 18.834], [9.454, 5.912, 22.003], [9.451, 8.633, 21.816], [4.203, 6.235, 23.816], [6.076, 8.262, 19.731], [7.701, 10.047, 22.303], [5.953, 2.137, 23.388], [9.808, 10.107, 19.067], [5.597, 8.763, 16.045], [0.716, 2.05, 19.661], [4.11, 4.586, 20.059], [2.454, 2.138, 23.387], [2.163, 4.457, 17.992], [2.451, 5.914, 22.002], [4.0, 2.23, 15.384], [7.5, 8.134, 15.376], [9.434, 8.733, 16.025], [7.703, 0.988, 23.822], [9.454, 7.38, 23.396], [0.703, 8.675, 23.772], [5.954, 7.382, 23.398], [4.368, 9.69, 20.11], [7.698, 8.674, 23.774], [2.61, 1.86, 17.792], [5.622, 3.451, 15.806], [7.603, 9.789, 20.169], [1.875, 1.488, 14.213], [2.398, 7.156, 17.891], [9.522, 7.625, 17.741], [4.458, 10.398, 16.679], [0.723, 7.531, 19.895], [0.611, 0.736, 17.921], [0.675, 6.713, 15.826], [6.301, 2.732, 13.169], [9.27, 6.808, 13.363], [6.106, 1.439, 18.755], [4.38, 7.158, 19.516], [9.6, 4.566, 17.977], [0.163, 5.511, 14.225], [2.15, 8.157, 16.036], [7.248, 6.322, 14.103], [0.545, 6.071, 18.028], [3.376, 10.486, 12.433], [3.628, 0.349, 14.429], [10.37, 8.981, 14.224], [9.038, 3.245, 16.451]]}, "structure_after_r2SCAN": {"cell_angstrom": [10.5, 10.5, 29.0], "elements": "O Si O O O O Si O O O Si O O O Si O O Si O Si O Si O O O Si O Si Si O Si Si O O O O Si O O O O O Si O O O O O Si Si Si Si O O O O O O O O Si O O Si Si Si O O Si O Si O O Hf O Hf Hf Hf Hf O Hf O Hf Hf O O Hf O Hf O Hf O Hf O O Hf O O O Hf O Hf O O O O O O O O O O Hf O O O O O O O O O O O Hf Hf Hf O Hf O O Hf O O O O Hf O Hf O Hf O O O In O O O O O O Zr O O O O O O In In Zr In O Zr O Zr", "tags": "0101000010011010010001010111010000100011110111101101010110111110100100111122112212211212121122221111122122211221212221111222122111121211122221211111111111111111111111", "positions_angstrom": [[2.121, 7.28, 5.178], [6.073, 8.9, 9.865], [10.264, 1.556, 7.913], [1.386, 4.098, 14.043], [2.691, 8.242, 7.667], [8.355, 8.876, 6.732], [4.831, 10.38, 6.061], [0.05, 10.174, 5.952], [5.403, 0.905, 11.507], [6.27, 8.581, 8.3], [0.687, 0.964, 6.689], [4.758, 5.643, 11.233], [3.278, 0.968, 9.859], [10.127, 7.461, 5.549], [9.889, 8.183, 12.665], [0.096, 8.623, 7.964], [5.405, 4.219, 6.327], [5.044, 4.738, 9.944], [1.073, 3.748, 7.517], [0.381, 2.865, 8.672], [3.674, 9.359, 5.483], [1.45, 2.765, 13.073], [3.021, 3.514, 5.654], [7.279, 9.941, 10.142], [0.8, 4.905, 5.194], [4.038, 0.172, 11.042], [6.76, 5.072, 12.667], [6.214, 0.953, 12.904], [0.868, 6.426, 5.761], [6.125, 3.661, 10.491], [1.425, 3.586, 5.942], [3.498, 0.993, 8.284], [4.831, 1.484, 5.587], [4.603, 10.494, 7.654], [9.65, 3.392, 9.617], [6.742, 6.724, 6.57], [9.913, 8.779, 6.502], [4.023, 2.496, 7.886], [4.57, 9.407, 10.175], [1.792, 5.23, 11.209], [9.341, 1.0, 10.702], [8.251, 3.135, 11.801], [6.857, 8.356, 6.814], [3.62, 4.05, 9.74], [3.34, 7.497, 11.811], [1.489, 2.781, 9.829], [6.125, 7.716, 10.978], [1.055, 6.288, 7.38], [1.965, 6.858, 11.272], [6.765, 3.643, 12.002], [1.317, 7.613, 8.27], [8.4, 10.306, 11.229], [0.813, 2.128, 5.539], [0.802, 7.312, 12.36], [2.126, 0.716, 7.431], [0.564, 9.87, 16.286], [9.339, 8.99, 11.398], [6.137, 9.443, 5.818], [0.157, 2.762, 12.141], [1.496, 7.412, 9.841], [4.947, 7.072, 11.949], [2.733, 2.976, 12.087], [8.96, 4.696, 14.537], [5.452, 5.758, 6.941], [9.495, 2.574, 11.024], [3.242, 7.932, 6.149], [4.287, 6.706, 6.334], [5.463, 7.232, 13.477], [4.372, 2.923, 6.343], [5.309, 5.519, 8.547], [2.408, 3.776, 10.708], [7.671, 0.275, 12.622], [5.167, 4.384, 17.717], [2.078, 3.327, 15.91], [1.997, 3.63, 21.466], [3.747, 5.044, 21.952], [9.109, 3.686, 19.354], [1.896, 3.427, 19.345], [3.747, 10.291, 21.966], [5.501, 6.156, 21.672], [5.321, 3.399, 19.394], [8.996, 3.626, 21.47], [0.247, 5.041, 21.952], [2.216, 8.468, 19.388], [3.535, 2.25, 19.654], [1.997, 0.904, 21.67], [8.918, 8.502, 19.351], [3.746, 8.917, 23.437], [3.615, 0.735, 18.246], [7.243, 3.668, 23.425], [7.34, 0.632, 17.887], [8.541, 2.264, 18.091], [8.998, 2.375, 23.054], [1.996, 8.878, 21.482], [3.744, 3.672, 23.423], [0.248, 10.289, 21.966], [6.799, 4.993, 15.628], [7.198, 4.239, 19.821], [4.66, 7.218, 16.572], [3.706, 5.812, 17.686], [6.133, 9.416, 17.487], [7.249, 5.042, 21.956], [0.247, 6.476, 23.483], [8.564, 10.65, 16.333], [3.748, 1.233, 23.482], [5.494, 3.631, 21.468], [5.495, 8.879, 21.482], [0.282, 4.858, 19.84], [-0.036, 2.647, 16.221], [0.248, 1.231, 23.484], [0.25, 3.67, 23.423], [7.245, 7.414, 19.542], [1.997, 7.622, 23.061], [3.466, 4.809, 15.846], [7.253, 6.475, 23.486], [8.997, 0.898, 21.674], [5.499, 0.904, 21.672], [6.969, 2.28, 16.078], [5.446, 0.17, 14.101], [3.381, 8.846, 14.564], [1.744, 10.223, 18.613], [8.998, 6.154, 21.668], [8.995, 8.875, 21.481], [3.747, 6.477, 23.481], [5.688, 8.552, 19.348], [7.246, 10.289, 21.968], [5.498, 2.379, 23.053], [9.347, 10.35, 18.742], [5.314, 8.742, 15.636], [0.256, 2.278, 19.338], [3.666, 4.797, 19.737], [1.998, 2.38, 23.052], [1.793, 4.639, 17.652], [1.996, 6.156, 21.667], [3.758, 2.276, 15.29], [7.311, 8.149, 15.181], [9.201, 8.928, 15.731], [7.248, 1.23, 23.487], [8.999, 7.622, 23.061], [0.247, 8.917, 23.437], [5.499, 7.625, 23.063], [3.932, 9.908, 19.78], [7.242, 8.916, 23.439], [2.146, 2.012, 17.507], [5.331, 3.551, 15.713], [7.127, 10.098, 19.799], [1.63, 1.588, 14.151], [2.046, 7.313, 17.64], [9.205, 7.832, 17.444], [3.911, 10.307, 16.447], [0.302, 7.768, 19.603], [0.112, 0.962, 17.562], [0.377, 6.924, 15.55], [6.192, 2.583, 13.143], [8.976, 6.912, 13.105], [5.593, 1.613, 18.401], [4.008, 7.395, 19.215], [9.163, 4.808, 17.648], [0.096, 5.69, 13.923], [1.895, 8.345, 15.821], [7.255, 6.217, 14.187], [0.163, 6.259, 17.749], [3.153, 10.52, 12.357], [3.36, 0.412, 14.357], [10.096, 9.134, 13.915], [8.542, 3.525, 16.128]]}, "run_times": ["melt and quench of 2 cells with the learned potential PET-MAD, 64 runs (166 atoms): 2,356 to 4,833 s each on 4 vCPUs (AMD EPYC, Intel Xeon).", "r²SCAN relaxation, 128 runs (166 atoms): 92 to 1,070 s each on 16 vCPUs (AMD EPYC, Intel Xeon).", "HSE06 single point, 4 runs (166 atoms): 469 to 972 s each on 16 vCPUs (AMD EPYC, Intel Xeon)."]}